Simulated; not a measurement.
{"formula": "LaRuGa6", "space_group": "P4/mmm", "property": "optical response and colour of a metal", "method": {"name": "r²SCAN", "program": "dft", "known_error": "In our tests on 21 metals, its reflectance near 633 nm missed the measured one by 4 percentage points in the median, but by 19 to 28 in copper, TiN and AuAl₂, and in an earlier test by 38 in VN."}, "notes": ["The spectrum is that of independent particles, without local fields or spin–orbit coupling. The free electrons' damping isn't calculated, but taken as 0.1 eV. The transitions between bands are smeared by 0.1 eV, and their lifetimes, which would smooth peaks and dips, are left out.", "A reflectance is a flat surface's at normal incidence, and the colour is that of its mirror reflection in daylight. They and ε are means over polarisations. The film is free-standing and has that mean ε, and the sunlight is AM1.5G. The sphere is far smaller than the wavelength, and a value for a range is a mean over photon energy. The dip is the lowest clear local minimum from 390 to 750 nm, and its place is only rough.", "r²SCAN misplaces the f levels of La, so the transitions from or to them are unreliable.", "The lowest plasmon is taken as the first energy at which ε₁ rises through zero with an ε₂ under 2, or under 5 if that zero is sharp. The strongest peak of energy loss can lie far higher. Over 8 eV ε₁ often grazes zero, so the plasmon can be many eV wide, and another zero could have counted. Its energy hasn't been tested against measurement."], "values": {"unscreened_plasma_energy_of_free_electrons_eV": 4.91, "least_unscreened_plasma_energy_over_polarisations_eV": 4.39, "polarisation_of_plasmon_and_onset": "across c", "lowest_plasmon_eV": 14.27, "interband_onset_eV": null, "reflectance_percent": {"450 nm": 52, "550 nm": 51, "633 nm": 52, "650 nm": 52}, "permittivity_at_633_nm": {"ε1": -0.75, "ε2": 17}, "dip_in_reflectance": {"wavelength_nm": 430, "reflectance_percent": 50}, "interband_ε2": {"0.5 eV": 80, "0.75 eV": 62, "1 eV": 37, "1.25 eV": 24, "1.5 eV": 20, "2 eV": 17, "3 eV": 16, "5 eV": 9.0}, "plasmonic_quality_−ε1/ε2_at_633_nm": 0.04, "colour_CIELAB": {"L*": 77, "a*": 0, "b*": -1, "C*": 1}, "sunlight_absorbed_by_an_opaque_piece_percent": 38, "daylight_through_a_10_nm_film_percent": 25, "width_of_hyperbolic_range_eV": 0.0, "absorption_of_a_small_sphere_in_water_um2_per_um3": {"400 to 700 nm": 15, "700 to 1350 nm": 5.7}, "mean_interband_ε2_from_800_to_2500_nm": 42}, "structure": {"cell": {"a": 4.291, "c": 8.18}, "sites": [["La", "1a", 0, 0, 0], ["Ru", "1b", 0, 0, 0.5], ["Ga", "2h", 0.5, 0.5, 0.1478], ["Ga", "4i", 0, 0.5, 0.3348]], "relaxed_in": "r²SCAN", "starting_structure": "a calculated one from the Open Quantum Materials Database"}, "ground_state": {"method": "r²SCAN", "program": "dft", "energy_above_hull_meV_per_atom": 75, "magnetic_order": "none"}, "notes_on_the_results": {"notes": ["The free electrons' plasma energy is 4.91 eV (5.2 across c and 4.4 along c). The plasmon is given for light polarised across c, where the crystal conducts best. That polarisation's ε₁ first rises through zero at 2.31 eV, but with an ε₂ of 18 that is too damped to count as a plasmon. The lowest zero that is sharp, or has little loss, is the plasmon at 14.27 eV.", "For light polarised across c, the ε₂ of the transitions between bands is already over 1 at 0.3 eV, the lowest energy that is looked at, so no onset is given. A clear window, in which it stays under 1 just above the plasmon, is looked for only where the plasmon lies under 5 eV.", "At 633 nm, by axis, ε is −2.8 + 19i across c and 3.3 + 15i along c. Depending on the polarisation, it reflects 56% across c and 45% along c, a contrast of 10 points by the unrounded values.", "The absorption of a small sphere of it in water has no strong, clear peak between 0.5 and 5 eV, but rises to 60 μm² per μm³ by 5 eV. The sphere's plasmon needs ε₁ near −3.5 and a small ε₂.", "From 1.82 eV to 2.30 eV, ε₁ is negative for one polarisation and positive for another, and that is the widest of several such stretches. But to count as hyperbolic it has to be larger in size than ε₂ in both, and no such range is 0.05 eV wide. Within that stretch it comes nearest at 1.91 eV, where ε is −3.0 + 18i across c and 2.5 + 14i along c."]}, "run_times": {"this_property": ["r²SCAN single point with independent-particle optics (8 atoms, 384 k-points, 192-point k-mesh for the optics, 116 bands, k·p interpolation between the k-points): 1.8 min on 4 vCPUs (Intel Xeon)."]}}